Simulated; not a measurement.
{"formula": "C4H4O4Pb", "space_group": "P2_1/c", "property": "band gap", "method": {"name": "HSE06, without phonons or spin–orbit coupling, but for the values that name the coupling", "program": "dft", "known_error": "In our tests on 56 compounds of Tl, Pb or Bi, HSE06 without spin–orbit coupling missed the measured gap by 0.5 eV on average, and was usually too wide."}, "notes": ["The change that spin–orbit coupling makes to the gap is from HSE06 made self-consistent with it.", "In our tests on 16 gaps under 4 eV, HSE06 with the coupling was 0.2 eV narrower than measured on average, and it can be 1 eV narrower in an ionic crystal.", "Coordinates of k are in the reciprocal axes of the conventional cell."], "structure": {"cell": {"a": 9.519, "b": 6.605, "c": 8.915, "beta": 105.86}, "sites": [["Pb", "4e", 0.0673, 0.2402, 0.3614], ["H", "4e", 0.3146, 0.6524, 0.1424], ["H", "4e", 0.3912, 0.0708, 0.0367], ["H", "4e", 0.4108, 0.6954, 0.0031], ["H", "4e", 0.4912, 0.5527, 0.7083], ["C", "4e", 0.1875, 0.73, 0.4266], ["C", "4e", 0.28, 0.0566, 0.2116], ["C", "4e", 0.3284, 0.7407, 0.5543], ["C", "4e", 0.3826, 0.5364, 0.6279], ["O", "4e", 0.0871, 0.641, 0.9245], ["O", "4e", 0.1426, 0.0462, 0.1428], ["O", "4e", 0.1722, 0.5988, 0.3199], ["O", "4e", 0.3277, 0.1426, 0.3402]], "relaxed_in": "r²SCAN+rVV10", "starting_structure": "a measured one from the Crystallography Open Database"}, "values": {"band_gap_eV": 4.71, "gap_type": "indirect, but nearly direct", "valence_top_at": "Γ", "conduction_bottom_at": "zone-boundary point k = (0.5, 0, 0)", "least_direct_gap_eV": 4.73, "least_direct_gap_at": "Γ", "band_gap_with_spin_orbit_eV": 4.39, "least_direct_gap_with_spin_orbit_eV": 4.4}, "ground_state": {"method": "r²SCAN+rVV10", "program": "dft", "energy_above_hull_meV_per_atom": 100, "band_gap_eV": 3.82, "band_gap_with_spin_orbit_eV": 3.54, "magnetic_order": "none"}, "notes_on_the_results": {"notes": ["The remaining notes are on the crystal's structure and ground state.", "Its volume ends 5% smaller than in the measured structure from which it began. The calculation leaves out thermal and zero-point expansion."]}, "run_times": {"this_property": ["HSE06 single point with band energies, 2 runs (52 atoms): 26 s (8 k-points, bands at 1 k-point) and 48 s (12 k-points, bands at 6 k-points) on 16 vCPUs (AMD EPYC).", "HSE06+SOC single point with band energies (52 atoms, 8 k-points, bands at 1 k-point): 2.4 min on 32 vCPUs (AMD EPYC).", "Together these used 95 vCPU-minutes."]}}